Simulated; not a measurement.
{"formula": "K4La3NpTe8", "space_group": "R-3m", "property": "magnetic ordering temperature, exchange couplings and magnons", "method": {"name": "r²SCAN linear response, with a classical Monte Carlo", "program": "The DFT code and UppASD 6.0.2", "known_error": "Our tests had too few crystals with such spins to give its error."}, "notes": ["These values belong to the calculated collinear order, which may well not be the real one, and another order would have others.", "The spins are turned slightly, with all the electrons free to relax, and the energy is mapped on E = −Σ J e·e over pairs of unit vectors, so a positive J favours parallel spins.", "The response is on a k-mesh of 50 points, with 172 empty bands and a smearing of 0.05 eV.", "The Curie–Weiss temperature is much rougher than an ordering temperature, and can have the wrong sign where couplings compete.", "With the same couplings, quantum spins S would have mean-field and Curie–Weiss temperatures (S + 1)/S times as large as these classical ones.", "The remaining notes are on the crystal's structure and ground state.", "A partly filled 5f shell has several states in r²SCAN, and a calculation can end in one that is up to 0.1 eV per atom above the lowest, with another gap and another ranking of the magnetic orders.", "The ground state's moments on neptunium are the spins alone, without the orbital moments that spin–orbit coupling brings. The real moments on neptunium, and their order, may be quite different, or they may vanish.", "With moments on an open 5f shell, the gap in r²SCAN+rVV10 was typically one to two thirds of HSE06's in our tests, both without spin–orbit coupling, which may narrow them.", "With spin–orbit coupling a gap in r²SCAN+rVV10 is usually too narrow, so it needn't be nearer the real one than the gap without.", "r²SCAN+rVV10 can choose the wrong magnetic order, or give one to a crystal that really has none."], "caution": "Some of these results are doubtful; see the notes after them.", "values": {"curie_temperature_K": null}, "structure": {"cell": {"a": 9.329, "c": 24.194}, "sites": [["K", "3a", 0, 0, 0], ["K", "9e", 0.5, 0, 0], ["La", "9d", 0.5, 0, 0.5], ["Np", "3b", 0, 0, 0.5], ["Te", "6c", 0, 0, 0.2406], ["Te", "18h", 0.1645, 0.8355, 0.5729]], "relaxed_in": "r²SCAN+rVV10", "starting_structure": "a calculated one from the Alexandria database"}, "ground_state": {"method": "r²SCAN+rVV10", "program": "dft", "energy_above_hull_meV_per_atom": 0, "magnetic_order": "ferromagnetic", "kind_of_order_is_decided_in_this_method": false}, "notes_on_the_results": {"notes": ["Because of the f moments of Np, none of the figures below is given as a value.", "In this calculation it is an insulator. Its spins are Np 4.00 μB, with what they induce around them. Spin–orbit coupling is left out, and the functional describes the f moments of Np badly, so what follows may be far from the truth.", "The chief couplings in meV, each with the first atom's number of such neighbours: Np–Np +0.03 (6 at 9.33 Å).", "All of one atom's couplings add up to: Np +0.14 meV. The model fades them out between 7 and 14 Å, and each sum is of the faded ones, though the chief couplings are given whole.", "Cooled in UppASD, the model ends in another collinear order, under 0.01 meV per spin below this order. That gain is 4.8% of the cooled state's energy. In that state the Np–Np pairs at 9.70 Å that are parallel in this order have a mean cosine of −1.00, and the Np–Np pairs at 13.46 Å that are parallel in this order have a mean cosine of −1.00.", "In a classical Monte Carlo (UppASD) the cooled state orders at 0.35 K, against 0.57 K in mean field. That state isn't the collinear order that was calculated. The order's stiffness depends on distant couplings, which fade out of the model between 7 and 14 Å, so the Monte Carlo's figure is rough. The Curie–Weiss temperature is +0.55 K for these classical spins.", "In our tests this response put near neighbours' couplings up to about 4 meV too far in favour of the order that it started from. With couplings as weak as these, that can decide whether the order is stable, and raise its temperature and its magnons' energies and speeds.", "The remaining notes are on the crystal's structure and ground state.", "The magnetic order is undecided, since the states that were compared may fill their orbitals differently."]}, "run_times": {"this_property": ["r²SCAN single point (16 atoms, 3×3×3 k-mesh, spin-polarised, light settings): 2.6 min on 4 vCPUs (Intel Xeon).", "r²SCAN single point with exchange couplings (16 atoms, 50 k-points, spin-polarised): 3.2 min on 32 vCPUs (Intel Xeon).", "UppASD, classical Heisenberg Monte Carlo temperature scan with the model's ground state (1 spin and 9 couplings per cell, supercells of some thousands of spins): 54 s on 16 vCPUs (AMD EPYC).", "Together these used 2.1 vCPU-hours."]}}